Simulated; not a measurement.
{"formula": "MgInCl3", "space_group": "Pnma", "property": "electric field gradients and quadrupole couplings", "method": {"name": "r²SCAN+rVV10", "program": "dft", "known_error": "In our tests on 74 crystals, 83 quadrupole couplings of various elements lay typically 10% from the measured ones, and within 25% four times in five, though small ones can be far off."}, "notes": ["The gradients are for atoms at rest. Vzz is the tensor's principal value of largest size. A coupling is the size of eQVzz/h, for the isotope's tabulated quadrupole moment Q (Stone, IAEA, INDC(NDS)-0833, 2021). A site's number counts its element's sites in the structure's order.", "Spin–orbit coupling is left out, which can move the gradients at and beside In. In our tests it moved some heavy elements' by next to nothing, and Bi's in Bi₂Se₃ by over half.", "The remaining notes are on the crystal's structure and ground state.", "The gap of a halide in r²SCAN+rVV10 is typically 25 to 35% too narrow, by our tests."], "structure": {"cell": {"a": 8.948, "b": 3.699, "c": 14.638}, "sites": [["Mg", "4c", 0.1602, 0.25, 0.0547], ["In", "4c", 0.4628, 0.25, 0.8242], ["Cl", "4c", 0.0233, 0.25, 0.9018], ["Cl", "4c", 0.177, 0.25, 0.5005], ["Cl", "4c", 0.2714, 0.25, 0.2065]], "relaxed_in": "r²SCAN+rVV10", "starting_structure": "a calculated one from the Alexandria database"}, "values": {"sites": {"Mg": {"Vzz_1e21_V_per_m2": 0.37, "asymmetry": 0.59, "isotope": "25Mg", "quadrupole_coupling_size_MHz": 1.76, "highest_NQR_line_MHz": 0.498}, "In": {"Vzz_1e21_V_per_m2": -2.8, "asymmetry": 0.68, "isotope": "115In", "quadrupole_coupling_size_MHz": 52.3, "highest_NQR_line_MHz": 8.38}, "Cl1": {"Vzz_1e21_V_per_m2": -1.7, "asymmetry": 0.25, "Vzz_axis": "at 48° to its shortest bond (to Mg)", "isotope": "35Cl", "quadrupole_coupling_size_MHz": 3.36, "highest_NQR_line_MHz": 1.7}, "Cl2": {"Vzz_1e21_V_per_m2": -4.01, "asymmetry": 0.67, "Vzz_axis": "at 84° to its shortest bond (to Mg)", "isotope": "35Cl", "quadrupole_coupling_size_MHz": 7.91, "highest_NQR_line_MHz": 4.24}, "Cl3": {"Vzz_1e21_V_per_m2": -3.33, "asymmetry": 0.55, "Vzz_axis": "along b", "isotope": "35Cl", "quadrupole_coupling_size_MHz": 6.59, "highest_NQR_line_MHz": 3.46}}}, "ground_state": {"method": "r²SCAN+rVV10", "program": "dft", "energy_above_hull_meV_per_atom": 0, "magnetic_order": "none"}, "notes_on_the_results": {"notes": ["By Löwdin's projections, Cl1's p orbital along the axis of Vzz holds 1.91 electrons, and the two across it 1.90 each on average; Cl2's p orbital along the axis of Vzz holds 1.90 electrons, and the two across it 1.88 each on average; Cl3's p orbital along the axis of Vzz holds 1.87 electrons, and the two across it 1.84 each on average. These counts move charge from anions to cations, so they compare only between sites with like neighbours, and to about 0.03 electron. In our tests an imbalance of under 0.2 electron followed the gradient poorly."]}, "run_times": {"this_property": ["r²SCAN+rVV10 single point with electric field gradients (20 atoms, 84 k-points): 9 s on 16 vCPUs (AMD EPYC).", "r²SCAN+rVV10 single point (20 atoms, 84 k-points): 18 s on 16 vCPUs (Intel Xeon).", "Together these used 7.2 vCPU-minutes."]}}